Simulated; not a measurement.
{"formula": "Pr2Be2GeO7", "space_group": "P-42_1m", "property": "dielectric response", "method": {"name": "r²SCAN perturbation theory, at 0 K", "program": "our DFT code", "known_error": "In our tests against measurements, in r²SCAN, electronic permittivities of main-group and closed-shell compounds were typically 4% too high (65 crystals), and static ones under 20 were 4% off (85, mostly measured at room temperature); in oxides with 4f in the core, three electronic ones were within 7% and four static ones under 30 were 1 to 22% off."}, "notes": ["The indices and the reflectance, at normal incidence, hold well below the gap and above the vibrations, and the polarisability is by Clausius and Mossotti's relation. A single permittivity is a mean over directions, and the single index and the reflectance follow from the mean electronic permittivity. The principal indices are listed lowest first, and the birefringence is their spread.", "Tensors have x along a and y in the plane of a and b, and a Born tensor is that of the atom at its site's listed position, with a row for each direction of the field. An element's sites are numbered in the structure's order.", "The listed frequencies are harmonic, at Γ and transverse, with each degenerate set given once. Stability away from Γ wasn't calculated.", "The static permittivity is for a cell that keeps its shape, so it leaves out any part from a piezoelectric strain.", "The remaining notes are on the crystal's structure and ground state.", "Pr is calculated as trivalent, with its 4f electrons held in the core, so their moment and levels are left out. Its PAW file is pslibrary's, regenerated with an added f projector that was set by agreement with VASP.", "Pr's filled 4f level can really lie above the anions' bands, and narrow the gap greatly.", "The gap in r²SCAN is usually too narrow, unless a real 4f level lies inside it."], "values": {"static_permittivity": 11.0, "electronic_permittivity": 3.63, "ionic_permittivity": 7.38, "refractive_index": 1.91, "principal_refractive_indices": [1.875, 1.921, 1.921], "birefringence": 0.046, "reflectance_below_the_gap": 0.097, "electronic_polarisability_Å3_per_formula_unit": 16.0, "static_permittivity_tensor": [[11.7, 0, 0], [0, 11.7, 0], [0, 0, 9.7]], "electronic_permittivity_tensor": [[3.69, 0, 0], [0, 3.69, 0], [0, 0, 3.52]], "born_charges_e": [{"site": "Pr", "mean": 3.88, "tensor": [[4.0, 0.43, -0.02], [0.43, 4.0, -0.02], [-0.28, -0.28, 3.64]]}, {"site": "Be", "mean": 1.86, "tensor": [[1.74, -0.05, -0.02], [-0.05, 1.74, -0.02], [0.16, 0.16, 2.1]]}, {"site": "Ge", "mean": 3.41, "tensor": [[3.45, 0.12, 0], [-0.12, 3.45, 0], [0, 0, 3.34]]}, {"site": "O1", "mean": -2.19, "tensor": [[-2.17, 0.07, 0], [0.07, -2.17, 0], [0, 0, -2.23]]}, {"site": "O2", "mean": -2.27, "tensor": [[-2.23, -0.29, -0.03], [-0.29, -2.23, -0.03], [-0.03, -0.03, -2.36]]}, {"site": "O3", "mean": -2.04, "tensor": [[-1.96, -0.22, 0.25], [-0.14, -2.19, 0.22], [0.24, 0.32, -1.97]]}], "infrared_active_frequencies_cm-1": [99, 143, 178, 196, 202, 223, 257, 280, 289, 303, 317, 347, 383, 388, 433, 439, 479, 489, 537, 612, 617, 735, 743, 743, 778, 816, 898, 949], "permittivity_that_each_adds": [0.23, 0.19, 0.93, 0.75, 0.17, 0.05, 1.36, 0.03, 0.44, 0.82, 0.04, 0.75, 0.05, 0.03, 0.0, 0.03, 0.02, 0.05, 0.61, 0.01, 0.14, 0.18, 0.08, 0.06, 0.08, 0.0, 0.21, 0.06], "other_optical_frequencies_cm-1": [101, 118, 144, 157, 180, 237, 255, 287, 293, 313, 331, 354, 429, 448, 457, 541, 581, 610, 721, 731, 810, 813, 889], "highest_polar_longitudinal_frequency_cm-1": 1005}, "structure": {"cell": {"a": 7.627, "c": 4.925}, "sites": [["Pr", "4e", 0.1597, 0.6597, 0.4956], ["Be", "4e", 0.367, 0.867, 0.0392], ["Ge", "2a", 0, 0, 0], ["O", "2c", 0, 0.5, 0.8324], ["O", "4e", 0.3583, 0.8583, 0.7196], ["O", "8f", 0.0769, 0.1732, 0.7987]], "relaxed_in": "r²SCAN", "starting_structure": "a measured one from the Crystallography Open Database"}, "ground_state": {"method": "r²SCAN", "program": "our DFT code", "energy_above_hull_meV_per_atom": 0, "magnetic_order_without_4f_moments": "none"}, "notes_on_the_results": {"notes": ["Of the 7.38 that the ions add to the mean permittivity, 1.36 comes from the vibration at 257 cm⁻¹ (kinetic energy 81% O and 10% Pr), 0.93 from that at 178 cm⁻¹ (40% Pr, 33% Ge and 22% O) and 0.82 from that at 303 cm⁻¹ (58% O, 23% Ge and 11% Be). The lowest vibration that adds 0.1 or more is at 99 cm⁻¹ (84% Pr and 10% O), and adds 0.23. The polar vibrations' mean frequency, weighted by what each adds and taken over inverse squares, is 235 cm⁻¹.", "The lowest optical vibration's kinetic energy is 84% Pr and 10% O, and the highest one's 51% Be and 48% O."]}, "run_times": {"this_property": ["Our DFT code, r²SCAN DFPT Γ-point phonons, permittivity and Born charges with their ground state (24 atoms, 45 k-points, 96-point k-mesh for the field's response in a reduced basis): 6.4 min on 16 vCPUs (AMD EPYC)."]}}